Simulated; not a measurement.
{"material": "amorphous SiO₂/largely crystalline HfO₂ with an oxide layer of 50% Ho and 50% W", "family": "dipole layers between amorphous silica and largely crystalline hafnia", "design": {"dopant": "W", "codopant": "Ho", "share": 50}, "added_cations_1e14_per_cm2": {"Ho": 3.63, "W": 3.63}, "method": "Learned potentials made this structure. NEP89 quenched the two films, and PET-MAD relaxed them, and then, with every mass set to 25 u, melted the middle of the stack at 5000 K, held it at 3200 K for 4.5 ps, cooled it to 1400 K in 9 ps and then to 100 K, and relaxed it. r²SCAN in our DFT code at 500 eV (PAW, Γ point, dipole correction) then relaxed it for up to 12 steps, towards 0.12 eV/Å. Atoms tagged 0 stayed where the potentials put them, and those tagged 2 moved as one body. The undoped stacks' and crystalline oxides' values were calculated beforehand in our DFT code, with the same PAW files. A threshold shift is the vacuum step of a blank, which is the same stack with a layer of HfO₂, less this stack's. The learned potential is poor for open 4f shells, so it melted Y in place of Ho, and only the DFT relaxation tells the two apart. There Ho is trivalent, with its 4f electrons held in the core, so their levels are left out of the gap.", "check_against_measurements": "This method missed its check: for six elements, differences between mean shifts were 0.32 V off, where 0.25 was allowed and predicting no change gives 0.44. That supports a large change's direction, and not its size. The other quantities are unchecked. No measured shift was compared for Ho. No measured shift was compared for W.", "limits": "There is no silicon channel, gate metal or fixed charge, and the layer was put at the interface by hand. The potentials have no explicit long-range electrostatics. PET-MAD's energies favour large dipoles more than r²SCAN's do, so it probably exaggerates differences between layers. The slab's free faces can set its gap. The melt's height is fixed by an assumed volume for each oxide, which the added thickness mostly repeats.", "note": "This is one small glass. Its step scatters from glass to glass by 0.6 to 1.2 V, depending on the layer, so only the mean of many is a prediction. A state's shares are as our DFT code divides it among the atoms, and another division would give other shares.", "caution": "Some of these results are doubtful; see the notes after them.", "zero_of_the_shifts": "The blank only adds HfO₂ to HfO₂, which should shift nothing, yet its vacuum step lies 0.26 ± 0.05 V from that of the stack with no layer, for an unknown cause. So the zero of these shifts is unsure by about that much, and those from the blank were mostly more negative than the measured ones. This layer's mean shift is negative from the blank and positive from the stack with no layer, so the calculation doesn't show which way it moves a threshold.", "threshold_shift_of_all_cells_V": {"mean": -0.226, "standard_error": 0.082, "cells": 126, "mean_from_the_stack_with_no_layer": 0.037}, "r2SCAN": {"vacuum_step_hafnia_less_silica_eV": -0.289, "slab_gap_eV": 2.587, "highest_filled_state_shares": {"O": 0.95, "Si": 0.0, "Hf": 0.05, "Ho": 0.0, "W": 0.0}, "lowest_empty_state_shares": {"O": 0.42, "Si": 0.01, "Hf": 0.03, "Ho": 0.01, "W": 0.54}, "threshold_shift_V": -1.077, "largest_force_left_eV_per_angstrom": 0.098, "dopants": {"Ho": {"effective_coordination_number": 5.26, "oxygen_bond_angstrom": 2.238, "share_of_its_oxygens_on_Si": 0.38, "share_of_its_oxygens_on_Hf": 0.48}, "W": {"effective_coordination_number": 4.36, "oxygen_bond_angstrom": 1.82, "share_of_its_oxygens_on_Si": 0.11, "share_of_its_oxygens_on_Hf": 0.56}}, "Si_O_Si_bridges": 43, "oxygens_on_one_Si": 10, "O_O_bonds": 0}, "structure_from_the_learned_potentials": {"cell_angstrom": [10.5, 10.5, 30.0], "elements": "O O O O O Si Si O Si Si Si Si O O O O O O Si O O O Si O Si Si O Si Si O O O O O O Si O O O O Si O O O O Si Si Si O O O Si Si Si O O O O O O O Si O O O Si O O Si Si O O Hf O O O Hf Hf O O O O Hf O O Hf O O Hf O Hf O O O Hf O O O O O Hf Hf O O O O O O O Hf O O O O O O O Hf Hf Hf Hf O O O O O Hf O O Hf Hf O O Hf Hf O O Hf Hf O Hf Hf O O O O O O O Ho Ho O Ho W O O O O W O O W O W O O O O O Ho", "tags": "00011101110100101100001110110011101000110001010010101100001001111000111112211211212111211122221112222112222221121112112221112222221211211211122111111111111111111111111111", "positions_angstrom": [[0.65, 7.372, 8.613], [7.923, 1.244, 8.841], [8.606, 9.774, 5.828], [3.89, 5.181, 15.45], [2.679, 0.426, 11.19], [7.582, 7.197, 9.92], [7.054, 9.508, 6.271], [7.25, 6.085, 11.049], [8.18, 2.838, 9.165], [5.855, 5.625, 11.708], [3.577, 5.791, 7.203], [5.038, 8.996, 10.286], [9.646, 9.429, 8.136], [1.666, 3.479, 5.276], [9.055, 7.77, 10.151], [0.365, 2.667, 7.374], [0.864, 8.788, 14.275], [3.903, 7.868, 9.82], [6.63, 6.561, 7.006], [2.725, 1.775, 6.898], [2.504, 6.864, 6.604], [7.392, 6.573, 8.451], [2.407, 5.171, 14.824], [0.734, 3.812, 11.71], [7.078, 2.958, 11.845], [6.426, 0.661, 8.579], [5.323, 0.054, 9.747], [10.075, 2.771, 11.31], [10.016, 9.482, 6.568], [9.395, 3.806, 5.504], [7.006, 3.247, 10.228], [9.596, 3.162, 9.821], [6.486, 8.333, 10.195], [0.58, 0.2, 6.385], [8.694, 8.849, 15.248], [1.262, 1.297, 7.388], [8.175, 3.65, 7.817], [7.003, 2.709, 5.577], [8.681, 2.826, 12.225], [4.665, 5.471, 10.628], [0.353, 3.848, 6.228], [1.536, 0.612, 8.816], [5.041, 6.431, 7.295], [6.131, 1.765, 12.254], [3.737, 4.37, 6.458], [4.99, 8.188, 13.244], [5.783, 1.675, 5.887], [3.136, 2.977, 5.892], [0.057, 6.096, 12.773], [4.432, 2.27, 5.16], [0.197, 1.29, 11.188], [7.929, 3.869, 6.23], [3.358, 6.269, 10.008], [1.293, 0.328, 10.422], [6.676, 9.743, 7.844], [6.801, 7.912, 6.101], [5.627, 1.62, 7.521], [6.175, 0.134, 5.445], [5.257, 6.619, 12.868], [0.434, 5.36, 6.844], [0.163, 8.031, 6.151], [10.252, 8.505, 9.342], [0.609, 9.341, 10.412], [6.327, 4.299, 12.57], [3.413, 7.991, 16.805], [0.928, 6.899, 7.057], [2.892, 5.455, 8.635], [7.207, 5.324, 6.12], [7.179, 8.181, 15.221], [1.271, 5.294, 12.143], [2.463, 4.973, 13.23], [1.663, 6.534, 15.266], [9.593, 10.14, 16.488], [1.546, 0.113, 22.828], [10.291, 8.218, 24.838], [9.04, 9.509, 18.215], [4.88, 7.592, 20.763], [3.294, 1.529, 23.311], [1.454, 6.498, 18.927], [10.441, 1.143, 21.159], [6.795, 0.16, 24.782], [3.56, 9.205, 21.105], [10.292, 6.778, 23.314], [3.23, 6.486, 21.181], [1.574, 3.826, 15.411], [8.38, 5.503, 20.716], [5.042, 7.892, 23.024], [10.314, 3.752, 17.848], [1.843, 10.359, 20.616], [10.244, 6.629, 21.208], [5.043, 9.366, 24.413], [8.554, 5.364, 22.828], [3.293, 0.16, 24.784], [8.54, 7.89, 23.026], [10.5, 7.756, 18.551], [3.219, 1.418, 21.127], [5.907, 5.7, 17.004], [6.789, 8.218, 24.84], [5.042, 2.644, 23.021], [6.794, 5.409, 24.783], [5.043, 4.115, 24.411], [4.084, 5.888, 17.456], [6.766, 6.845, 21.163], [10.296, 5.409, 24.788], [3.293, 5.411, 24.786], [3.294, 8.22, 24.838], [8.554, 0.112, 22.828], [1.545, 5.363, 22.829], [10.295, 0.158, 24.786], [4.872, 9.14, 17.916], [8.948, 6.456, 18.914], [8.543, 2.641, 23.026], [3.652, 10.456, 18.925], [1.438, 1.244, 19.052], [2.737, 1.839, 14.001], [1.542, 7.891, 23.027], [5.716, 0.55, 17.382], [1.412, 5.511, 20.677], [3.291, 6.78, 23.313], [6.79, 6.78, 23.314], [1.543, 9.365, 24.413], [2.084, 6.126, 10.986], [5.181, 0.398, 14.566], [0.37, 9.12, 20.046], [5.048, 0.117, 22.828], [10.295, 2.968, 24.835], [8.543, 9.364, 24.413], [6.791, 2.97, 24.837], [1.546, 2.641, 23.024], [1.545, 4.114, 24.413], [0.019, 2.578, 19.677], [3.295, 2.969, 24.837], [5.923, 9.272, 19.76], [3.191, 2.442, 19.042], [6.792, 1.531, 23.312], [9.993, 4.214, 20.655], [5.939, 2.839, 15.664], [8.546, 4.115, 24.412], [4.94, 0.321, 20.667], [6.858, 1.078, 21.112], [6.99, 2.727, 19.793], [10.294, 1.528, 23.311], [5.044, 5.365, 22.827], [8.683, 1.707, 19.239], [1.851, 3.612, 20.058], [3.086, 2.128, 16.934], [6.358, 8.7, 13.901], [5.129, 2.103, 19.503], [0.37, 1.226, 15.947], [4.209, 0.892, 12.557], [6.231, 4.964, 15.096], [9.903, 6.387, 16.728], [8.758, 10.327, 20.439], [9.038, 4.936, 17.487], [8.26, 4.332, 16.028], [8.017, 0.841, 15.741], [7.616, 6.668, 14.828], [3.728, 4.26, 18.402], [2.244, 8.674, 15.425], [6.3, 8.594, 16.503], [4.757, 9.174, 11.929], [1.964, 2.013, 15.584], [7.087, 3.991, 21.174], [6.235, 1.115, 15.789], [2.603, 10.373, 15.67], [4.627, 7.295, 18.845], [3.646, 8.344, 14.118], [7.774, 4.353, 18.758], [0.714, 8.803, 16.832], [9.989, 7.025, 14.573]]}, "structure_after_r2SCAN": {"cell_angstrom": [10.5, 10.5, 30.0], "elements": "O O O O O Si Si O Si Si Si Si O O O O O O Si O O O Si O Si Si O Si Si O O O O O O Si O O O O Si O O O O Si Si Si O O O Si Si Si O O O O O O O Si O O O Si O O Si Si O O Hf O O O Hf Hf O O O O Hf O O Hf O O Hf O Hf O O O Hf O O O O O Hf Hf O O O O O O O Hf O O O O O O O Hf Hf Hf Hf O O O O O Hf O O Hf Hf O O Hf Hf O O Hf Hf O Hf Hf O O O O O O O Ho Ho O Ho W O O O O W O O W O W O O O O O Ho", "tags": "00011101110100101100001110110011101000110001010010101100001001111000111112211211212111211122221112222112222221121112112221112222221211211211122111111111111111111111111111", "positions_angstrom": [[0.65, 7.372, 8.613], [7.923, 1.244, 8.841], [8.606, 9.774, 5.828], [4.137, 5.147, 15.395], [2.771, 0.369, 11.157], [7.602, 7.199, 9.915], [7.054, 9.508, 6.271], [7.313, 6.07, 11.029], [8.228, 2.829, 9.16], [5.924, 5.607, 11.699], [3.577, 5.791, 7.203], [5.06, 8.994, 10.297], [9.646, 9.429, 8.136], [1.666, 3.479, 5.276], [9.064, 7.796, 10.137], [0.365, 2.667, 7.374], [1.11, 8.728, 14.274], [3.926, 7.859, 9.844], [6.63, 6.561, 7.006], [2.725, 1.775, 6.898], [2.504, 6.864, 6.604], [7.392, 6.573, 8.451], [2.637, 5.122, 14.808], [0.807, 3.8, 11.689], [7.154, 2.96, 11.827], [6.426, 0.661, 8.579], [5.341, 0.051, 9.747], [10.153, 2.756, 11.296], [10.016, 9.482, 6.568], [9.395, 3.806, 5.504], [7.08, 3.285, 10.22], [9.663, 3.099, 9.797], [6.5, 8.325, 10.18], [0.58, 0.2, 6.385], [8.943, 8.813, 15.246], [1.262, 1.297, 7.388], [8.175, 3.65, 7.817], [7.003, 2.709, 5.577], [8.757, 2.83, 12.203], [4.725, 5.454, 10.614], [0.353, 3.848, 6.228], [1.536, 0.612, 8.816], [5.041, 6.431, 7.295], [6.23, 1.738, 12.19], [3.737, 4.37, 6.458], [5.19, 8.194, 13.25], [5.783, 1.675, 5.887], [3.136, 2.977, 5.892], [0.191, 6.045, 12.85], [4.432, 2.27, 5.16], [0.292, 1.279, 11.217], [7.929, 3.869, 6.23], [3.404, 6.251, 10.019], [1.362, 0.309, 10.429], [6.676, 9.743, 7.844], [6.801, 7.912, 6.101], [5.627, 1.62, 7.521], [6.175, 0.134, 5.445], [5.373, 6.627, 12.841], [0.434, 5.36, 6.844], [0.163, 8.031, 6.151], [10.27, 8.517, 9.344], [0.643, 9.337, 10.409], [6.404, 4.285, 12.558], [3.638, 7.953, 16.813], [0.928, 6.899, 7.057], [2.892, 5.455, 8.635], [7.207, 5.324, 6.12], [7.421, 8.162, 15.177], [1.377, 5.25, 12.173], [2.608, 4.913, 13.21], [1.907, 6.487, 15.266], [9.809, 10.103, 16.512], [1.869, -0.012, 22.834], [10.614, 8.093, 24.844], [9.297, 9.446, 18.232], [5.182, 7.489, 20.755], [3.617, 1.404, 23.318], [1.748, 6.431, 18.926], [10.768, 1.055, 21.158], [7.118, 0.034, 24.789], [3.873, 9.109, 21.1], [10.615, 6.653, 23.321], [3.55, 6.377, 21.179], [1.834, 3.776, 15.424], [8.685, 5.402, 20.739], [5.365, 7.767, 23.03], [10.574, 3.672, 17.844], [2.148, 10.274, 20.632], [10.559, 6.54, 21.208], [5.366, 9.241, 24.419], [8.877, 5.239, 22.835], [3.616, 0.035, 24.79], [8.863, 7.765, 23.033], [10.78, 7.675, 18.567], [3.523, 1.31, 21.136], [6.126, 5.689, 16.992], [7.112, 8.093, 24.847], [5.366, 2.519, 23.027], [7.117, 5.284, 24.79], [5.366, 3.99, 24.418], [4.299, 5.84, 17.438], [7.077, 6.734, 21.161], [10.619, 5.284, 24.794], [3.616, 5.286, 24.792], [3.617, 8.095, 24.845], [8.877, -0.013, 22.835], [1.868, 5.238, 22.835], [10.618, 0.033, 24.792], [5.136, 9.074, 17.925], [9.229, 6.367, 18.929], [8.866, 2.516, 23.032], [3.956, 10.389, 18.931], [1.758, 1.169, 19.054], [2.931, 1.784, 13.973], [1.865, 7.766, 23.034], [5.898, 0.524, 17.335], [1.724, 5.422, 20.689], [3.614, 6.655, 23.32], [7.114, 6.654, 23.321], [1.866, 9.24, 24.42], [2.145, 6.101, 11.002], [5.414, 0.385, 14.488], [0.659, 9.055, 20.037], [5.371, -0.008, 22.834], [10.618, 2.843, 24.842], [8.866, 9.239, 24.42], [7.114, 2.845, 24.843], [1.869, 2.516, 23.03], [1.868, 3.989, 24.419], [0.347, 2.503, 19.681], [3.618, 2.844, 24.844], [6.211, 9.182, 19.735], [3.508, 2.364, 19.037], [7.115, 1.406, 23.319], [10.329, 4.141, 20.644], [6.201, 2.812, 15.627], [8.87, 3.99, 24.419], [5.253, 0.229, 20.679], [7.183, 0.967, 21.106], [7.304, 2.63, 19.802], [10.618, 1.403, 23.318], [5.367, 5.24, 22.833], [9.013, 1.626, 19.248], [2.18, 3.531, 20.056], [3.336, 2.064, 16.917], [6.606, 8.663, 13.838], [5.432, 2.039, 19.542], [0.601, 1.188, 15.957], [4.333, 0.859, 12.532], [6.489, 4.934, 15.128], [10.182, 6.331, 16.765], [9.091, 10.274, 20.455], [9.302, 4.869, 17.508], [8.51, 4.317, 16.032], [8.228, 0.778, 15.751], [7.845, 6.641, 14.822], [4.002, 4.177, 18.337], [2.466, 8.652, 15.448], [6.537, 8.601, 16.444], [4.871, 9.176, 11.946], [2.197, 1.956, 15.582], [7.435, 3.864, 21.194], [6.446, 1.076, 15.75], [2.843, 10.35, 15.692], [4.866, 7.223, 18.837], [3.88, 8.34, 14.162], [8.03, 4.274, 18.754], [0.948, 8.746, 16.829], [10.224, 6.99, 14.656]]}, "notes_on_the_results": {"known_limit": "Where our DFT code holds a lanthanide's 4f shell in the core, it uses pslibrary's PAW files with an added f projector. That projector was set by agreement with VASP, so a repeat in VASP isn't wholly independent. "}, "run_times": ["melt and quench of 2 cells with the learned potential PET-MAD, 64 runs (170 atoms): 2,266 to 6,085 s each on 4 vCPUs (AMD EPYC, Intel Xeon).", "r²SCAN relaxation in our DFT code, 127 runs (170 atoms): 151 to 2,371 s each on 16 vCPUs (AMD EPYC, Intel Xeon).", "HSE06 single point in our DFT code, 4 runs (170 atoms): 523 to 592 s each on 16 vCPUs (AMD EPYC)."]}